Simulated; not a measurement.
{"material": "amorphous MgO on monolayer MoTe₂", "family": "amorphous insulators on monolayer channels", "design": {"channel": "MoTe2", "host": "Mg", "guest": null, "share": 0.5, "nitrogen": 0}, "what": "one periodic stack of amorphous MgO and monolayer MoTe₂, with two interfaces", "formula": "Mg90Mo12H8O94Te24", "method": "A stack is periodic, with one perfect trigonal prismatic sheet of 12 formula units between the two faces of a film of the insulator. The film was melted and quenched alone by the learned potential PET-MAD, with every mass set to 25 u, and four hydrogens on each face, which extra anions balance (two H₂O in an oxide). Restraints kept it within 21 Å, the anions apart, and each hydrogen on an anion near its face. That potential, with D3's dispersion, laid the sheet on the film and set the stack's height. Then r²SCAN+rVV10 relaxed its atoms for up to about eight steps at Γ, and r²SCAN at one other k-point lined up the sheet and the film's middle by the potentials at their atoms. The insulator's edges are medians over 6 cells of the glass alone, which PET-MAD quenched and r²SCAN relaxed. They are from PBE0 with 1/ε∞ of exact exchange, in one snapshot of PET-MAD's zero-point and 300 K vibrations. The sheet is cut from the 2H crystal, as r²SCAN+rVV10 relaxes that. Its edges are the free sheet's in HSE06, each moved as spin–orbit coupling moves r²SCAN's. The code is our DFT code, but for the crystal, the spin–orbit shifts and the glass's ε∞, which are VASP's.", "check_against_measurements": {"summary": "This method failed its check, against 20 barriers for holes by photoemission on MoS₂ and WS₂ of one or more layers. A change of insulator was 1.31 eV off (root mean square), where 0.5 was allowed and predicting no change gives 1.28. The values were 1.0 eV off, and the worst, one each of TiO₂ and ZnO, 2.5 eV. Three changes of channel on silica were 0.95 eV off, against 0.57. Six conduction edges by internal photoemission were from 0.4 eV too low to 1.4 eV too high. These figures are from before hydrogen was tethered to the anions in the melt. The channel's gap, which the barrier for electrons subtracts, is unchecked, as are the density, the permittivity and the bonds.", "properties": {}}, "caveats": ["The barriers rest on the dipoles of the film's faces, which the potential and the assumed amount of hydrogen set, and the standard errors leave that out. The potential feels no long-range field, and nothing keeps a film unpolarised. So a stack's barriers are for the film's middle, between faces whose own can differ by 2 eV. An insulator that is grown on a sheet may meet it quite differently, and its screening of the sheet's gap isn't included.", "A stack has a gap if r²SCAN gives it over 0.3 eV at its one k-point. The others are averaged in, and the mean is unsound if they are the majority.", "By our own rule, a cell is partly crystallised if its cations' strongest Bragg peak is over half a perfect crystal's. Glassy ones have 0.15 to 0.4 of it, and some lie between.", "The hybrid's gaps of these glasses can miss those of real films by about 2 eV either way. Silica's is 9.9 eV against a measured 8.9 (Afanas'ev and Stesmans, 2000).", "The quick quench leaves defects in some films, such as molecules of water, or silicon with under four anions."], "this_stack": {"electron_barrier_ev": 2.145, "hole_barrier_ev": 2.142, "r2scan_gap_at_one_k_point_ev": 1.196}, "mean_of_all_stacks": {"electron_barrier_ev": 2.377, "hole_barrier_ev": 1.91, "percent_with_a_gap": 100.0}, "partly_crystallised": false, "strongest_bragg_peak_of_the_cations": 0.293, "closest_pair_across_without_hydrogen": {"atoms": "Te–O", "angstrom": 3.03}, "hydrogens_on_no_anion": 0, "quench_ps": 15.3, "structure_from_learned_potential": {"lattice_angstrom": [[12.271, 0.0, 0.0], [-6.135, 10.627, 0.0], [0.0, 0.0, 26.092]], "sites_fractional": [["Mo", 0.1678, 0.6624, 0.0716], ["Te", 0.8379, 0.3332, 0.0033], ["Te", 0.8382, 0.3334, 0.1409], ["Mo", 0.338, 0.0017, 0.0724], ["Te", 0.0022, 0.6664, 0.0038], ["Te", 0.0052, 0.6659, 0.1415], ["Mo", 0.1707, 0.166, 0.0735], ["Te", 0.839, 0.8327, 0.0039], ["Te", 0.8364, 0.8324, 0.1415], ["Mo", 0.3368, 0.5002, 0.0706], ["Te", 0.0052, 0.1655, 0.0036], ["Te", 0.0036, 0.1665, 0.1418], ["Mo", 0.5072, 0.8319, 0.0711], ["Te", 0.1699, 0.4983, 0.0018], ["Te", 0.1715, 0.4992, 0.1406], ["Mo", 0.5054, 0.3327, 0.0729], ["Te", 0.1709, 0.0005, 0.0041], ["Te", 0.1722, 0.0002, 0.1423], ["Mo", 0.6712, 0.6651, 0.0716], ["Te", 0.3371, 0.3316, 0.0042], ["Te", 0.3388, 0.336, 0.1405], ["Mo", 0.8387, 0.9996, 0.0726], ["Te", 0.5054, 0.6659, 0.0015], ["Te", 0.5036, 0.6627, 0.1389], ["Mo", 0.6702, 0.1677, 0.0724], ["Te", 0.3365, 0.832, 0.0044], ["Te", 0.3383, 0.8298, 0.1374], ["Mo", 0.8373, 0.4997, 0.0725], ["Te", 0.5041, 0.1661, 0.0029], ["Te", 0.5038, 0.1657, 0.1421], ["Mo", 0.0052, 0.8342, 0.0734], ["Te", 0.6703, 0.4976, 0.0031], ["Te", 0.6723, 0.5008, 0.1415], ["Mo", 0.0049, 0.3329, 0.0721], ["Te", 0.6729, 0.0019, 0.0039], ["Te", 0.6718, 0.0008, 0.1399], ["Mg", 0.3428, 0.6191, 0.5055], ["O", 0.6976, 0.228, 0.7166], ["Mg", 0.5406, 0.9321, 0.2884], ["Mg", 0.083, 0.5576, 0.5565], ["Mg", 0.965, 0.9947, 0.4956], ["O", 0.1232, 0.7088, 0.6023], ["Mg", 0.8085, 0.5094, 0.607], ["O", 0.2192, 0.2028, 0.3671], ["Mg", 0.2067, 0.4296, 0.6291], ["O", 0.2417, 0.9819, 0.3288], ["Mg", 0.2045, 0.5922, 0.7261], ["Mg", 0.7185, 0.5956, 0.2834], ["Mg", 0.4296, 0.5176, 0.419], ["O", 0.4268, 0.8585, 0.6008], ["Mg", 0.0573, 0.2602, 0.5437], ["Mg", 0.0359, 0.353, 0.7672], ["Mg", 0.9234, 0.3607, 0.6406], ["O", 0.0008, 0.9942, 0.8308], ["Mg", 0.4461, 0.3694, 0.651], ["Mg", 0.9937, 0.0898, 0.3756], ["Mg", 0.9449, 0.8273, 0.308], ["Mg", 0.337, 0.8937, 0.8506], ["O", 0.4901, 0.944, 0.8921], ["Mg", 0.6806, 0.5142, 0.4013], ["O", 0.4736, 0.4711, 0.7808], ["O", 0.116, 0.2419, 0.6148], ["Mg", 0.8227, 0.4181, 0.7388], ["Mg", 0.2603, 0.8637, 0.7552], ["O", 0.5162, 0.7405, 0.8076], ["Mg", 0.6827, 0.2135, 0.4377], ["Mg", 0.5888, 0.2937, 0.8642], ["Mg", 0.8394, 0.0573, 0.591], ["Mg", 0.1484, 0.8771, 0.5749], ["O", 0.1432, 0.6182, 0.4864], ["Mg", 0.6236, 0.061, 0.8461], ["O", 0.5764, 0.4013, 0.5204], ["O", 0.8106, 0.9854, 0.3715], ["O", 0.6285, 0.9443, 0.6941], ["O", 0.0052, 0.8671, 0.5304], ["O", 0.3724, 0.9775, 0.7029], ["O", 0.9643, 0.1732, 0.7447], ["Mg", 0.4711, 0.0093, 0.5645], ["Mg", 0.4241, 0.0941, 0.2866], ["O", 0.2268, 0.2418, 0.7886], ["Mg", 0.3231, 0.1585, 0.8153], ["O", 0.0087, 0.5258, 0.388], ["O", 0.8855, 0.4865, 0.6691], ["Mg", 0.5511, 0.8301, 0.5693], ["Mg", 0.4025, 0.2511, 0.3786], ["O", 0.0803, 0.4092, 0.6852], ["O", 0.9652, 0.7266, 0.8182], ["O", 0.7292, 0.0104, 0.7998], ["Mg", 0.7216, 0.9863, 0.4896], ["O", 0.2264, 0.679, 0.331], ["O", 0.4559, 0.5479, 0.5157], ["Mg", 0.7784, 0.5995, 0.8216], ["Mg", 0.0151, 0.2177, 0.6746], ["Mg", 0.4069, 0.0184, 0.4728], ["Mg", 0.5786, 0.5671, 0.5742], ["Mg", 0.8379, 0.3342, 0.5379], ["O", 0.013, 0.2631, 0.3567], ["Mg", 0.6783, 0.1291, 0.6273], ["O", 0.6346, 0.6888, 0.7048], ["O", 0.7388, 0.0594, 0.2861], ["O", 0.5006, 0.2257, 0.7999], ["Mg", 0.1906, 0.349, 0.8413], ["O", 0.794, 0.8623, 0.4702], ["Mg", 0.7641, 0.8159, 0.3947], ["Mg", 0.8224, 0.9609, 0.2969], ["O", 0.392, 0.344, 0.4422], ["O", 0.6335, 0.4745, 0.6324], ["O", 0.5781, 0.7144, 0.6097], ["O", 0.3537, 0.4514, 0.6724], ["O", 0.4685, 0.2661, 0.3078], ["O", 0.0208, 0.7136, 0.3033], ["O", 0.0607, 0.0324, 0.4334], ["Mg", 0.8577, 0.7877, 0.5772], ["O", 0.1752, 0.0104, 0.6249], ["Mg", 0.2218, 0.1819, 0.4455], ["Mg", 0.6631, 0.3191, 0.3393], ["Mg", 0.9326, 0.3409, 0.3981], ["Mg", 0.5837, 0.7142, 0.2891], ["O", 0.7427, 0.7389, 0.8131], ["O", 0.6025, 0.3226, 0.4076], ["O", 0.3974, 0.2593, 0.8811], ["O", 0.3886, 0.2747, 0.5876], ["Mg", 0.2789, 0.7075, 0.6171], ["O", 0.7313, 0.6603, 0.5362], ["O", 0.7793, 0.9758, 0.8924], ["O", 0.617, 0.6312, 0.4145], ["O", 0.9063, 0.1037, 0.5223], ["Mg", 0.9991, 0.9165, 0.6575], ["Mg", 0.1923, 0.6573, 0.4098], ["O", 0.1214, 0.6975, 0.7258], ["Mg", 0.7342, 0.6078, 0.6875], ["O", 0.0046, 0.2738, 0.8435], ["Mg", 0.6911, 0.0515, 0.3646], ["O", 0.7341, 0.3113, 0.5997], ["O", 0.7706, 0.2465, 0.3615], ["Mg", 0.373, 0.9877, 0.378], ["O", 0.0056, 0.0087, 0.3043], ["O", 0.194, 0.2309, 0.5156], ["Mg", 0.5882, 0.6475, 0.775], ["O", 0.4689, 0.261, 0.698], ["O", 0.0871, 0.7767, 0.4292], ["Mg", 0.0459, 0.5611, 0.3133], ["O", 0.354, 0.1063, 0.4265], ["O", 0.9912, 0.9418, 0.7265], ["O", 0.7113, 0.2368, 0.8656], ["Mg", 0.9556, 0.5294, 0.4637], ["O", 0.768, 0.7763, 0.2936], ["Mg", 0.3543, 0.0914, 0.6574], ["O", 0.3455, 0.6273, 0.4252], ["Mg", 0.7014, 0.8394, 0.6626], ["O", 0.9178, 0.8025, 0.382], ["O", 0.8929, 0.7153, 0.6418], ["Mg", 0.4686, 0.448, 0.8582], ["O", 0.5367, 0.8066, 0.2424], ["O", 0.354, 0.701, 0.6851], ["O", 0.5271, 0.8024, 0.3455], ["O", 0.2375, 0.2763, 0.2696], ["O", 0.5437, 0.1594, 0.5069], ["Mg", 0.0197, 0.6665, 0.6658], ["Mg", 0.2067, 0.8151, 0.2986], ["Mg", 0.092, 0.895, 0.8497], ["O", 0.6294, 0.0289, 0.4362], ["O", 0.8347, 0.5881, 0.4434], ["Mg", 0.0694, 0.0935, 0.7669], ["Mg", 0.1905, 0.3336, 0.3388], ["Mg", 0.0602, 0.6434, 0.7976], ["O", 0.3459, 0.8632, 0.4302], ["Mg", 0.2029, 0.799, 0.483], ["O", 0.3684, 0.9234, 0.2568], ["O", 0.2179, 0.4773, 0.7777], ["Mg", 0.5015, 0.2745, 0.4671], ["O", 0.3587, 0.4806, 0.3436], ["O", 0.52, 0.0529, 0.3343], ["Mg", 0.4679, 0.6344, 0.6696], ["Mg", 0.3819, 0.367, 0.52], ["Mg", 0.5509, 0.2672, 0.5678], ["Mg", 0.4524, 0.8905, 0.6732], ["Mg", 0.6819, 0.8433, 0.843], ["O", 0.2521, 0.5645, 0.576], ["O", 0.8528, 0.3341, 0.4644], ["Mg", 0.4905, 0.8314, 0.4261], ["Mg", 0.7762, 0.1048, 0.7278], ["Mg", 0.3137, 0.4003, 0.7473], ["Mg", 0.5544, 0.3774, 0.7625], ["O", 0.2981, 0.9358, 0.5304], ["O", 0.967, 0.4033, 0.2734], ["O", 0.5382, 0.8008, 0.496], ["Mg", 0.747, 0.5269, 0.5069], ["Mg", 0.5619, 0.8882, 0.7667], ["Mg", 0.8839, 0.3319, 0.851], ["O", 0.9961, 0.3726, 0.5706], ["O", 0.5138, 0.1299, 0.6202], ["Mg", 0.4211, 0.4017, 0.2886], ["Mg", 0.6298, 0.2995, 0.6646], ["O", 0.1922, 0.8628, 0.8998], ["O", 0.6677, 0.0168, 0.5677], ["Mg", 0.1848, 0.107, 0.3039], ["Mg", 0.6301, 0.702, 0.4863], ["Mg", 0.902, 0.0849, 0.8384], ["O", 0.3362, 0.4877, 0.8718], ["O", 0.9481, 0.4489, 0.7918], ["Mg", 0.1101, 0.9287, 0.3942], ["O", 0.2487, 0.724, 0.8127], ["O", 0.2463, 0.9749, 0.8082], ["Mg", 0.2065, 0.1635, 0.5852], ["O", 0.889, 0.5201, 0.5393], ["Mg", 0.9271, 0.7742, 0.462], ["O", 0.7576, 0.5102, 0.3351], ["O", 0.8573, 0.9221, 0.6205], ["O", 0.7307, 0.5093, 0.7489], ["O", 0.5545, 0.552, 0.2644], ["O", 0.8481, 0.1693, 0.6488], ["Mg", 0.3374, 0.6223, 0.8276], ["Mg", 0.5068, 0.1154, 0.7488], ["Mg", 0.872, 0.2317, 0.3041], ["Mg", 0.3624, 0.6448, 0.348], ["Mg", 0.9095, 0.8423, 0.7857], ["O", 0.6397, 0.4693, 0.8592], ["Mg", 0.9353, 0.6479, 0.3762], ["O", 0.4835, 0.9771, 0.7936], ["H", 0.9579, 0.4101, 0.2371], ["H", 0.5741, 0.8292, 0.2091], ["H", 0.2083, 0.2812, 0.236], ["H", 0.3639, 0.8954, 0.2218], ["H", 0.1546, 0.7916, 0.922], ["H", 0.3542, 0.2411, 0.9134], ["H", 0.4957, 0.9383, 0.9284], ["H", 0.8112, 0.9605, 0.9234]]}, "structure_after_r2scan": {"lattice_angstrom": [[12.271, 0.0, 0.0], [-6.135, 10.627, 0.0], [0.0, 0.0, 26.092]], "sites_fractional": [["Mo", 0.1842, 0.6527, 0.0737], ["Te", 0.8703, 0.34, 0.0119], ["Te", 0.8705, 0.3392, 0.1361], ["Mo", 0.369, 0.0249, 0.0744], ["Te", 0.0342, 0.6719, 0.0027], ["Te", 0.0382, 0.6728, 0.1468], ["Mo", 0.1861, 0.1569, 0.076], ["Te", 0.8718, 0.8401, 0.0132], ["Te", 0.8703, 0.8401, 0.1366], ["Mo", 0.3705, 0.5248, 0.0734], ["Te", 0.0379, 0.1728, 0.0022], ["Te", 0.0345, 0.1738, 0.1469], ["Mo", 0.5561, 0.8401, 0.0723], ["Te", 0.2034, 0.5053, 0.0005], ["Te", 0.2048, 0.5066, 0.1464], ["Mo", 0.5547, 0.3407, 0.0758], ["Te", 0.2029, 0.0088, 0.0022], ["Te", 0.2038, 0.0075, 0.1477], ["Mo", 0.6871, 0.655, 0.0743], ["Te", 0.3702, 0.3393, 0.0134], ["Te", 0.3711, 0.3427, 0.1371], ["Mo", 0.8695, 0.0245, 0.0742], ["Te", 0.5385, 0.6727, 0.0003], ["Te", 0.5388, 0.6741, 0.145], ["Mo", 0.6853, 0.1562, 0.075], ["Te", 0.3674, 0.8383, 0.0123], ["Te", 0.3708, 0.8375, 0.1324], ["Mo", 0.8698, 0.5228, 0.075], ["Te", 0.5368, 0.1747, 0.0025], ["Te", 0.5357, 0.1722, 0.1475], ["Mo", 0.056, 0.8408, 0.0749], ["Te", 0.7036, 0.5049, 0.0022], ["Te", 0.7052, 0.5083, 0.1477], ["Mo", 0.055, 0.3406, 0.0742], ["Te", 0.705, 0.0108, 0.0015], ["Te", 0.7013, 0.0041, 0.1463], ["Mg", 0.3418, 0.6185, 0.5046], ["O", 0.6972, 0.2362, 0.7213], ["Mg", 0.5191, 0.9093, 0.2866], ["Mg", 0.0837, 0.5644, 0.5547], ["Mg", 0.956, 0.9948, 0.4922], ["O", 0.1205, 0.7128, 0.6024], ["Mg", 0.8076, 0.5162, 0.6066], ["O", 0.2216, 0.2087, 0.3634], ["Mg", 0.2083, 0.4356, 0.6269], ["O", 0.2265, 0.9759, 0.3273], ["Mg", 0.1975, 0.5879, 0.7226], ["Mg", 0.7248, 0.5935, 0.2799], ["Mg", 0.4213, 0.5141, 0.409], ["O", 0.4294, 0.8731, 0.6036], ["Mg", 0.0593, 0.2668, 0.5416], ["Mg", 0.0317, 0.3527, 0.7665], ["Mg", 0.92, 0.3661, 0.6382], ["O", 0.0041, 0.9971, 0.8338], ["Mg", 0.4468, 0.3745, 0.65], ["Mg", 0.9817, 0.0922, 0.3728], ["Mg", 0.9338, 0.8282, 0.3076], ["Mg", 0.3404, 0.9008, 0.8522], ["O", 0.4905, 0.9526, 0.8969], ["Mg", 0.6681, 0.5068, 0.402], ["O", 0.4706, 0.4742, 0.782], ["O", 0.1151, 0.2461, 0.6129], ["Mg", 0.8214, 0.4238, 0.7396], ["Mg", 0.2567, 0.8644, 0.7567], ["O", 0.5145, 0.7411, 0.8113], ["Mg", 0.6805, 0.2163, 0.4338], ["Mg", 0.5872, 0.3022, 0.866], ["Mg", 0.8437, 0.0595, 0.5887], ["Mg", 0.14, 0.8766, 0.5712], ["O", 0.1365, 0.6161, 0.4831], ["Mg", 0.6218, 0.0693, 0.8507], ["O", 0.5711, 0.3945, 0.5155], ["O", 0.7994, 0.9893, 0.3702], ["O", 0.6304, 0.9454, 0.701], ["O", 0.9956, 0.8696, 0.5285], ["O", 0.373, 0.9825, 0.7059], ["O", 0.956, 0.177, 0.741], ["Mg", 0.4361, 0.0111, 0.5672], ["Mg", 0.4158, 0.0847, 0.286], ["O", 0.2212, 0.2441, 0.7877], ["Mg", 0.3186, 0.1626, 0.8163], ["O", 0.9986, 0.5246, 0.3855], ["O", 0.8815, 0.4895, 0.6691], ["Mg", 0.5436, 0.8348, 0.5681], ["Mg", 0.4004, 0.2428, 0.3769], ["O", 0.0789, 0.4136, 0.6831], ["O", 0.966, 0.7282, 0.8216], ["O", 0.728, 0.0072, 0.8161], ["Mg", 0.7118, 0.9861, 0.4883], ["O", 0.2113, 0.675, 0.3266], ["O", 0.4558, 0.551, 0.5199], ["Mg", 0.776, 0.6016, 0.8247], ["Mg", 0.0118, 0.2236, 0.6715], ["Mg", 0.4291, 0.006, 0.4684], ["Mg", 0.578, 0.5806, 0.5775], ["Mg", 0.8404, 0.3422, 0.5353], ["O", 0.009, 0.2656, 0.3511], ["Mg", 0.6751, 0.1326, 0.6122], ["O", 0.634, 0.6917, 0.7055], ["O", 0.7154, 0.0423, 0.2812], ["O", 0.4984, 0.2331, 0.8019], ["Mg", 0.1867, 0.3502, 0.8411], ["O", 0.7801, 0.8628, 0.4693], ["Mg", 0.7489, 0.8162, 0.3939], ["Mg", 0.8062, 0.9533, 0.2965], ["O", 0.3913, 0.3455, 0.4379], ["O", 0.6327, 0.4823, 0.6315], ["O", 0.5771, 0.7264, 0.6112], ["O", 0.3539, 0.457, 0.672], ["O", 0.4698, 0.2592, 0.3057], ["O", 0.002, 0.7094, 0.3003], ["O", 0.0545, 0.0428, 0.4304], ["Mg", 0.8537, 0.7917, 0.5777], ["O", 0.1762, 0.0129, 0.6232], ["Mg", 0.2152, 0.1941, 0.4424], ["Mg", 0.6584, 0.3207, 0.3373], ["Mg", 0.9251, 0.3403, 0.3939], ["Mg", 0.5685, 0.686, 0.2908], ["O", 0.7424, 0.7411, 0.8146], ["O", 0.5963, 0.3158, 0.4062], ["O", 0.3913, 0.2634, 0.8826], ["O", 0.3888, 0.278, 0.5874], ["Mg", 0.2798, 0.7175, 0.6167], ["O", 0.7276, 0.6623, 0.5359], ["O", 0.7947, 0.9424, 0.9049], ["O", 0.6079, 0.6289, 0.4125], ["O", 0.91, 0.1108, 0.5202], ["Mg", 0.0006, 0.9215, 0.6588], ["Mg", 0.1874, 0.6465, 0.4064], ["O", 0.1186, 0.6973, 0.7273], ["Mg", 0.734, 0.6113, 0.6885], ["O", 0.9995, 0.2673, 0.8454], ["Mg", 0.6637, 0.0354, 0.363], ["O", 0.7336, 0.3159, 0.5974], ["O", 0.7571, 0.236, 0.3595], ["Mg", 0.3525, 0.9724, 0.3767], ["O", 0.9932, 0.0091, 0.3031], ["O", 0.1991, 0.2422, 0.5136], ["Mg", 0.5881, 0.6518, 0.776], ["O", 0.4688, 0.267, 0.6983], ["O", 0.0705, 0.7752, 0.4283], ["Mg", 0.0282, 0.5558, 0.3109], ["O", 0.3586, 0.0987, 0.425], ["O", 0.9916, 0.9449, 0.7286], ["O", 0.7099, 0.2449, 0.8706], ["Mg", 0.9503, 0.5316, 0.4613], ["O", 0.7559, 0.771, 0.2903], ["Mg", 0.3527, 0.0962, 0.6604], ["O", 0.3355, 0.6155, 0.4191], ["Mg", 0.7021, 0.846, 0.6644], ["O", 0.9037, 0.8036, 0.3813], ["O", 0.8914, 0.7187, 0.642], ["Mg", 0.4647, 0.4524, 0.8593], ["O", 0.449, 0.7325, 0.2599], ["O", 0.3511, 0.7046, 0.6852], ["O", 0.5326, 0.8034, 0.3488], ["O", 0.2359, 0.2675, 0.2648], ["O", 0.532, 0.1511, 0.5113], ["Mg", 0.0185, 0.6698, 0.6663], ["Mg", 0.1893, 0.8104, 0.2949], ["Mg", 0.0954, 0.8977, 0.8517], ["O", 0.6075, 0.0261, 0.4369], ["O", 0.8233, 0.5845, 0.4426], ["Mg", 0.0577, 0.0981, 0.7684], ["Mg", 0.1892, 0.3347, 0.3323], ["Mg", 0.0594, 0.6434, 0.7994], ["O", 0.3328, 0.846, 0.426], ["Mg", 0.1952, 0.7973, 0.4771], ["O", 0.35, 0.9174, 0.2518], ["O", 0.2135, 0.4792, 0.7775], ["Mg", 0.4897, 0.2583, 0.4659], ["O", 0.3614, 0.4864, 0.3327], ["O", 0.498, 0.0268, 0.3327], ["Mg", 0.4674, 0.641, 0.6708], ["Mg", 0.3894, 0.373, 0.5175], ["Mg", 0.5494, 0.2722, 0.5671], ["Mg", 0.4564, 0.8963, 0.677], ["Mg", 0.6783, 0.8372, 0.8503], ["O", 0.2528, 0.5743, 0.5753], ["O", 0.849, 0.3345, 0.4615], ["Mg", 0.4743, 0.8105, 0.4227], ["Mg", 0.7734, 0.1186, 0.7205], ["Mg", 0.3117, 0.4042, 0.7469], ["Mg", 0.5506, 0.3804, 0.7612], ["O", 0.2877, 0.9283, 0.5252], ["O", 0.937, 0.3942, 0.2725], ["O", 0.5193, 0.7922, 0.4947], ["Mg", 0.7393, 0.5252, 0.507], ["Mg", 0.572, 0.8977, 0.7741], ["Mg", 0.8806, 0.329, 0.8508], ["O", 0.9968, 0.3788, 0.5688], ["O", 0.5122, 0.1356, 0.6214], ["Mg", 0.4214, 0.3911, 0.2825], ["Mg", 0.6283, 0.2947, 0.665], ["O", 0.1947, 0.8661, 0.9044], ["O", 0.6748, 0.0121, 0.563], ["Mg", 0.1735, 0.1021, 0.3031], ["Mg", 0.6185, 0.6969, 0.4857], ["Mg", 0.8985, 0.0755, 0.851], ["O", 0.3297, 0.4896, 0.8735], ["O", 0.9462, 0.4489, 0.7927], ["Mg", 0.0941, 0.9274, 0.3949], ["O", 0.2458, 0.7292, 0.8174], ["O", 0.2486, 0.9791, 0.8103], ["Mg", 0.2075, 0.1691, 0.5834], ["O", 0.8865, 0.5245, 0.5379], ["Mg", 0.9099, 0.7676, 0.4626], ["O", 0.7507, 0.509, 0.3358], ["O", 0.8591, 0.9274, 0.6223], ["O", 0.7289, 0.5142, 0.7515], ["O", 0.56, 0.5388, 0.2572], ["O", 0.8405, 0.1731, 0.6451], ["Mg", 0.3331, 0.6255, 0.8283], ["Mg", 0.5067, 0.1198, 0.7525], ["Mg", 0.8533, 0.2185, 0.3018], ["Mg", 0.3564, 0.6501, 0.335], ["Mg", 0.9104, 0.8447, 0.7882], ["O", 0.6375, 0.4782, 0.8653], ["Mg", 0.9233, 0.6479, 0.3757], ["O", 0.4882, 0.9848, 0.7975], ["H", 0.9218, 0.3996, 0.2366], ["H", 0.4107, 0.7013, 0.2269], ["H", 0.205, 0.269, 0.231], ["H", 0.3459, 0.8936, 0.2162], ["H", 0.1558, 0.7787, 0.9137], ["H", 0.3491, 0.2502, 0.915], ["H", 0.4843, 0.9401, 0.9332], ["H", 0.8442, 0.9085, 0.919]]}, "definitions": "The barrier for holes is the channel's valence edge less the insulator's, and that for electrons is the insulator's conduction edge less the channel's. By our own rule, the glass's valence edge passes over one filled level for every 20 anions, which in oxides usually puts it 0.2 to 0.7 eV under the highest, and with nitrogen can put it further. Its conduction edge passes over up to as many empty levels that are spread over fewer than ten atoms.", "run_times": ["r²SCAN and HSE06 on the channel in our DFT code, 2 runs (3 to 12 atoms): 17 to 235 s each on 16 vCPUs (AMD EPYC, Intel Xeon).", "melt, quench and vibrations of the glass with PET-MAD, 6 runs (132 atoms): 2,167 to 2,276 s each on 4 vCPUs (AMD EPYC).", "r²SCAN relaxation of the glass in our DFT code, 6 runs (132 atoms): 111 to 925 s each on 16 vCPUs (AMD EPYC, Intel Xeon).", "levels of the glass in our DFT code, once with HSE06 and twice with dielectric-dependent PBE0, 6 runs (132 atoms): 323 to 548 s each on 16 vCPUs (AMD EPYC).", "melt and quench of the film with PET-MAD, 16 runs (192 atoms): 2,750 to 3,723 s each on 4 vCPUs (AMD EPYC).", "relaxation of the sheet on the film with PET-MAD and D3, 16 runs (228 atoms): 575 to 1,003 s each on 4 vCPUs (AMD EPYC).", "r²SCAN+rVV10 relaxation of the stack in our DFT code, 16 runs (228 atoms): 122 to 346 s each on 16 vCPUs (AMD EPYC, Intel Xeon)."]}